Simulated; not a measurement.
{"formula": "Ba2ZnBi2", "space_group": "Ibam", "property": "Bader charges", "method": {"name": "r²SCAN+rVV10, with Bader's analysis of the density", "program": "our DFT code", "known_error": "In our tests on over 100 crystals, our DFT code's and VASP's mean charges of an element differed by 0.01 e in the median, and by about 0.3 e at most, in perchlorates, where our DFT code's match a calculation with all the electrons."}, "notes": ["A Bader charge is not an oxidation state: in a salt it's usually smaller, and in an alloy it also counts how the atoms share the space.", "Our own script averages the atoms' charges, and gives any maximum of the density on a bond between two like atoms of a non-metal or metalloid to those atoms.", "The values leave out spin–orbit coupling.", "The remaining notes are on the crystal's structure and ground state.", "Without spin–orbit coupling, the gap in r²SCAN+rVV10 of a compound of Pb, Bi or Po can be far wider than the real one, as it is in PbTe and Bi₂Te₃.", "With spin–orbit coupling a gap in r²SCAN+rVV10 is usually too narrow, so it needn't be nearer the real one than the gap without."], "structure": {"cell": {"a": 7.298, "b": 14.372, "c": 7.096}, "sites": [["Ba", "8j", 0.2071, 0.3647, 0], ["Zn", "4a", 0, 0, 0.25], ["Bi", "8j", 0.2088, 0.1129, 0]], "relaxed_in": "r²SCAN+rVV10", "starting_structure": "a measured one from the Crystallography Open Database"}, "values": {"mean_charges_e": {"Ba": 1.28, "Zn": 0.09, "Bi": -1.33}, "mean_basin_volumes_Å3": {"Ba": 31.3, "Zn": 18.2, "Bi": 52.6}}, "ground_state": {"method": "r²SCAN+rVV10", "program": "our DFT code", "energy_above_hull_meV_per_atom": 0, "magnetic_order": "none"}, "run_times": {"this_property": ["Our DFT code, r²SCAN+rVV10 single point with Bader charges (10 atoms, 120 k-points): 24 s on 4 vCPUs (AMD EPYC)."]}}